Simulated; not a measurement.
{"formula": "Cs2B12Cl12", "space_group": "R-3", "property": "lattice thermal conductivity", "of": {"temperature_K": 600}, "method": {"name": "the phonons' Boltzmann equation with three-phonon, four-phonon and isotope scattering, and wave-like tunnelling between branches, on forces from r²SCAN", "program": "The DFT code, phono3py 4.13 and FourPhonon 1.3, with our own scripts for the force constants", "known_error": "In our tests near 300 K, some in PBEsol, crystals that were too anharmonic for this method or had imaginary modes came out at 0.3 to 4 times the measured value."}, "notes": ["The crystal is taken as perfectly ordered, and any mixing of its elements on one kind of site, as in a solid solution, would usually lower the conductivity, and greatly if their masses differ widely.", "An element's sites are numbered in the order in which the structure lists them.", "Wavevectors q are in the reciprocal axes of the conventional cell.", "The remaining notes are on the crystal's structure and ground state.", "The gap in r²SCAN is typically 20 to 30% too narrow, by our tests."], "caution": "Some of these results are doubtful; see the notes after them.", "values": {"conductivity_W_per_m_K": null}, "structure": {"cell": {"a": 9.601, "c": 45.964}, "sites": [["Cs", "6c", 0, 0, 0.1266], ["Cs", "6c", 0, 0, 0.2902], ["B", "18f", 0.0214, 0.1166, 0.5294], ["B", "18f", 0.0301, 0.911, 0.9707], ["B", "18f", 0.0349, 0.1876, 0.493], ["B", "18f", 0.0484, 0.8556, 0.007], ["Cl", "18f", 0.0188, 0.7383, 0.1818], ["Cl", "18f", 0.0359, 0.2715, 0.6518], ["Cl", "18f", 0.0436, 0.2409, 0.5601], ["Cl", "18f", 0.0619, 0.8169, 0.9397]], "relaxed_in": "r²SCAN", "starting_structure": "a calculated one from the Materials Project"}, "ground_state": {"method": "r²SCAN", "program": "dft", "energy_above_hull_meV_per_atom": 0, "magnetic_order": "none"}, "notes_on_the_results": {"notes": ["The conductivity isn't settled, since the calculation gives its phonons a mean width of 9.6% of their frequencies, which is too wide for the method, whose limit is 8%. That width may be the method's error, since the crystal has stiff bonds, with phonons up to 1052 cm⁻¹, and where such bonds swing, as in a molecular ion, this method can overstate four-phonon scattering. Without four-phonon scattering, whose calculated rates are unsure once they are so high, the mean width would be 2.9%. The fitted force constants give no imaginary phonon.", "The solution itself came to 0.28 W/(m K), as a mean over directions. That and the figures below may be far off, and count as no values. In our tests, crystals that were too anharmonic mostly came out at 0.4 to 0.9 times their measured conductivities, but CuI at 4 times. The force constants were fitted to the forces in 48 randomly displaced supercells, with Born charges found by perturbation theory with r²SCAN.", "By direction, the solution came to 0.29 W/(m K) in the plane of a and b, and 0.27 along c.", "The heat capacity is 1.55 MJ/(m³ K). In displacements as large as classical thermal motion's, the cubic forces are 22% of the harmonic ones. The strongest bonds set that figure, which says little of a loosely held atom. Over all the modes, most of which carry little heat, the phonons' widths are on average 9.6% of their frequencies, and would be 2.9% without four-phonon scattering. Four-phonon collisions make 25% of the scattering of those that carry the heat.", "Half of the heat is carried by phonons below 19 cm⁻¹, and nine tenths below 41, in a spectrum that reaches 1052 and whose widest gap runs from 795 to 937. Half is carried by free paths of over 2.4 nm, in modes that hold 0.52% of the heat capacity. Half is carried by phonons that are faster than 1.1 km/s, and half by those that live longer than 2.0 ps. These medians follow whichever modes still carry the heat, so more scattering can raise them.", "By frequency, in steps of 10 cm⁻¹ from zero, the shares of the heat are 14, 50, 20, 6, 5 and 2%, with 4% above 60. By branch, counted from the lowest at each wavevector, the first 6 carry 22, 25, 20, 4, 6 and 5%, and the other 150 together 17%.", "These are the 8 modes with the largest shares of the heat on this mesh of 75 wavevectors, each with its number of equivalent wavevectors, its frequency, speed and lifetime, and their joint share: branch 3 at q = (1/5, 0, 0), ×6, 19 cm⁻¹, 2.1 km/s, 2.0 ps, 10.1%; branch 2 at q = (1/5, 0, 0), ×6, 10 cm⁻¹, 1.4 km/s, 3.6 ps, 7.8%; branch 1 at q = (1/5, 0, 0), ×6, 9 cm⁻¹, 1.1 km/s, 4.6 ps, 6.8%; branch 3 at q = (0, 0, 1), a wave that triples the cell, ×2, 13 cm⁻¹, 1.6 km/s, 4.4 ps, 4.8%; branch 1 at q = (0, 1/5, 1), ×6, 12 cm⁻¹, 1.2 km/s, 3.2 ps, 4.3%; branch 1 at q = (0, 0, 1), a wave that triples the cell, ×2, 9 cm⁻¹, 1.2 km/s, 6.3 ps, 3.5%; branch 2 at q = (0, 0, 1), a wave that triples the cell, ×2, 9 cm⁻¹, 1.2 km/s, 6.3 ps, 3.5%; branch 2 at q = (1/5, 0, 1), ×6, 14 cm⁻¹, 1.2 km/s, 2.5 ps, 3.4%. The modes nearest Γ also stand for the longer waves that the mesh misses, so their shares, and those of the lowest frequencies, depend on the mesh. The four-phonon rates are sampled at random, so the lifetime and share of a mode that is scattered mostly that way can be far off.", "It would be 7% higher without four-phonon scattering, 1% higher with one isotope of each element, and the same by relaxation times, which treat every collision as resisting the flow. Tunnelling between modes gives 85% of it, or 0.24 W/(m K), which is left out of the shares of the heat above. Our own correction for the longest sound waves, which phono3py's mesh samples poorly, gives 3% of the conductivity. In grains of 100 nm, whose walls scatter every phonon, it is 0.28 W/(m K), or 100% as much. That includes 0.24 W/(m K) of tunnelling, which was calculated again with the walls' scattering added to the modes' widths. Of the heat in those grains, tunnelling aside, half is carried below 19 cm⁻¹ and nine tenths below 42, and the lowest three branches carry 67%. With tunnelling, the conductivity within such a grain is 0.29 W/(m K) along a, 0.29 along b and 0.26 along c. Tunnelling isn't calculated again for the mean values without four-phonon scattering and with one isotope of each element, but is held at 0.24 W/(m K).", "By the fitted force constants, the lowest optical mode at Γ is 21 cm⁻¹, moving the atoms mostly perpendicular to c, with 47% of its kinetic energy on Cl (14% on Cl1 and 14% on Cl3), 38% on Cs (24% on Cs2 and 14% on Cs1) and 15% on B; and the lowest mode of the waves that double the cell, at q = (0, 0, 3/2), is 13 cm⁻¹, moving the atoms mostly perpendicular to c, with 53% of its kinetic energy on Cl (25% on Cl1 and 25% on Cl3), 31% on Cs (31% on Cs1) and 15% on B. Under 40 cm⁻¹ the fit can be off by tens of cm⁻¹, and can hide a weak instability. A mode can be low because its atoms are heavy, so these shares needn't show which atom is held most loosely.", "At 600 K its phonons are strongly damped. Heat then also shifts their frequencies, which is left out, and can change the value by a third or more. The widths and the four-phonon share may be too high, and the conductivity too low, since the crystal has stiff bonds, with phonons up to 1052 cm⁻¹, and where such bonds swing, as in a molecular ion, this method can overstate four-phonon scattering.", "A separate calculation of its harmonic spectrum, by frozen waves, found no imaginary mode at its own wavevectors."]}, "run_times": {"this_property": ["Drawing of randomly displaced supercells: 5 s on 4 vCPUs (AMD EPYC).", "r²SCAN single point, 52 runs: from 8 s (156 atoms, 1 k-point) to 94 s (260 atoms, 2 k-points) on 16 vCPUs, summing to 29 min.", "r²SCAN DFPT permittivity and Born charges with their ground state (52 atoms, 16 k-points, further k-points of its own for the field's response): 26 s on 16 vCPUs (AMD EPYC).", "phono3py and FourPhonon, phonon Boltzmann transport with three-phonon scattering and randomly sampled four-phonon processes, after a fit of force constants to given forces (52 atoms, 75 three-phonon q-points): 18 min on 16 vCPUs (AMD EPYC).", "Together these used 13 vCPU-hours."]}}